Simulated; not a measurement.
{"formula": "Hf2Rh2Au", "space_group": "P4/mbm", "property": "Mössbauer parameters", "of": {"nucleus": "197Au"}, "method": {"name": "r²SCAN", "program": "dft", "known_error": "Those of linear gold(I) were 11 to 38% too small, and those of square-planar gold(III) up to 1.9 mm/s off, most of all where the measured one is near zero."}, "notes": ["Spin–orbit coupling is left out, which can move the gradients at and beside Hf and Au. In our tests it moved some heavy elements' by next to nothing, and Bi's in Bi₂Se₃ by over half.", "The line was fitted to shifts from −1.47 to +2.45 mm/s, so one outside that range may be further off."], "structure": {"cell": {"a": 7.455, "c": 3.169}, "sites": [["Hf", "4g", 0.1644, 0.6644, 0], ["Rh", "4h", 0.3645, 0.8645, 0.5], ["Au", "2b", 0, 0, 0.5]], "relaxed_in": "r²SCAN", "starting_structure": "a calculated one from the Alexandria database"}, "values": {"sites": {"Au": {"isomer_shift_mm_per_s": null, "quadrupole_splitting_mm_per_s": 3.65, "Vzz_1e21_V_per_m2": 34.4, "asymmetry": 0, "Vzz_axis": "along c (towards a neighbouring Au)"}}}, "ground_state": {"method": "r²SCAN", "program": "dft", "energy_above_hull_meV_per_atom": 75, "magnetic_order": "none"}, "notes_on_the_results": {"notes": ["The parameters are for atoms at rest. Velocities are for the γ ray of 77.3 keV. The splitting has the sign of eQVzz, for the ground level's tabulated quadrupole moment Q of +547 mb (Stone, IAEA, INDC(NDS)-0833, 2021).", "At Au the isomer shift comes out as +2.59 mm/s.", "By Löwdin's projections in the DFT code, Au's d orbitals hold 9.61 electrons, and dxy + dx²−y² − (dxz + dyz)/2 − dz² is −0.07, with z along the axis of Vzz. These counts move charge from anions to cations, so they compare only between sites with like neighbours, and to about 0.03 electron. A positive imbalance makes Vzz more positive, but uneven p orbitals, which aren't counted, often outweigh it.", "The isomer shift is against a source in Pt, from the density at the nucleus by a straight line that is fitted to the measured shifts of 12 sites. It misses those by nearly a fifth of their range, so the shift isn't given as a value."]}, "run_times": {"this_property": ["r²SCAN single point with electric field gradients (10 atoms, 2,176 k-points): 91 s on 4 vCPUs (Intel Xeon).", "r²SCAN single point with electric field gradients on a coarser k-mesh as a check (10 atoms, 1,078 k-points): 93 s on 4 vCPUs (Intel Xeon).", "r²SCAN single point (10 atoms, 500 k-points): 52 s on 4 vCPUs (Intel Xeon).", "Together these used 16 vCPU-minutes."]}}